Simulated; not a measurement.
{"formula": "CaMn(BO3)2", "space_group": "R-3", "property": "lattice thermal conductivity", "of": {"temperature_K": 600}, "method": {"name": "the phonons' Boltzmann equation with three-phonon, four-phonon and isotope scattering but none by spins, and wave-like tunnelling between branches, on forces from r²SCAN+U", "program": "The DFT code, phono3py 4.13 and FourPhonon 1.3, with our own scripts for the force constants", "known_error": "In our test of r²SCAN near 300 K on 44 crystals that are bonded in three dimensions, it lay typically 13% above single crystals' measured values and 50% above polycrystals', and one in ten was off by a factor of 2. None of those was a metal or a magnet, or held hydrogen."}, "notes": ["The crystal is taken as perfectly ordered, and any mixing of its elements on one kind of site, as in a solid solution, would usually lower the conductivity, and greatly if their masses differ widely.", "The conductivity is a mean over directions, for the perfect lattice as it is at 0 K, whether or not that survives to this temperature.", "The force constants were fitted to the forces in 70 randomly displaced supercells, with Born charges found by perturbation theory with PBEsol+U, on the crystal as relaxed in that, with a U of 3.9 eV on Mn.", "The forces are those of the antiferromagnetic state that was calculated, at 0 K. Heat that the spins carry is left out, and so is their scattering of phonons. That scattering would lower the lattice's part, above all where the spins are disordered. In our test at 300 K, MnF₂, MnO and MnTe, and NiO and Fe₂O₃ with a U, came out at 0.7 to 1.4 times their measured conductivities, but Cr₂O₃ at 3.4 times.", "The strongest bonds set the cubic forces' share, which says little of a loosely held atom.", "The carriers' medians are weighted by the heat that each mode carries, and that of the free path needn't be the product of the other two. These medians follow whichever modes still carry the heat, so more scattering can raise them.", "Branches are counted from the lowest at each wavevector.", "The phonons' mesh has 1,089 wavevectors, and a listed mode's share of the heat is that of all its equivalent wavevectors together. The modes nearest Γ also stand for the longer waves that the mesh misses, so their shares, and those of the lowest frequencies, depend on the mesh.", "Tunnelling between branches is in the conductivity, and is left out of the shares of the heat and of the medians.", "The heat capacity and the diffusivity too are the vibrations' alone.", "Wavevectors q are in the reciprocal axes of the conventional cell.", "The remaining notes are on the crystal's structure and ground state.", "In our tests on oxides, the gap in r²SCAN with a U missed measured ones by 0.5 eV on average, and was about as often too wide as too narrow.", "r²SCAN+U can choose the wrong magnetic order, or give one to a crystal that really has none."], "values": {"conductivity_W_per_m_K": 6.6, "conductivity_by_axis_W_per_m_K": {"a": 7.9, "b": 7.9, "c": 4.1}, "isotopically_pure_conductivity_W_per_m_K": 6.7, "conductivity_in_100_nm_grains_W_per_m_K": 5.2, "conductivity_by_axis_within_one_100_nm_grain_W_per_m_K": {"a": 6.3, "b": 6.3, "c": 2.9}, "frequency_below_which_heat_is_carried_in_100_nm_grains_cm-1": {"50%": 118, "90%": 312}, "percent_of_heat_by_the_lowest_three_branches_in_100_nm_grains": 71, "lattice_thermal_diffusivity_mm2_per_s": 1.9, "isochoric_heat_capacity_MJ_per_m3_K": 3.48, "heat_carriers": {"median_free_path_nm": 18, "median_speed_km_per_s": 4.3, "median_lifetime_ps": 3.4, "percent_of_heat_capacity_that_carries_half_the_heat": 0.96}, "frequency_below_which_heat_is_carried_cm-1": {"50%": 103, "90%": 275}, "percent_of_heat_by_frequency_cm-1": {"0 to 50": 17, "50 to 100": 32, "100 to 150": 25, "150 to 200": 9, "200 to 250": 5, "250 to 300": 4, "300 to 350": 2, "350 to 400": 1, "400 to 450": 1, "over 450": 4}, "percent_of_heat_by_branch": {"1": 22, "2": 31, "3": 24, "4": 4, "5": 3, "6": 3, "7 to 30": 13}, "modes_that_carry_the_most_heat": [{"branch": 3, "at": "q = (1/11, 0, 0)", "equivalent_wavevectors": 6, "frequency_cm-1": 70, "speed_km_per_s": 9.4, "lifetime_ps": 10, "percent_of_heat": 5.8}, {"branch": 2, "at": "q = (1/11, 0, 0)", "equivalent_wavevectors": 6, "frequency_cm-1": 43, "speed_km_per_s": 6.0, "lifetime_ps": 17, "percent_of_heat": 4.0}, {"branch": 3, "at": "q = (0, 0, 1/3)", "equivalent_wavevectors": 2, "frequency_cm-1": 47, "speed_km_per_s": 6.5, "lifetime_ps": 31, "percent_of_heat": 3.1}, {"branch": 2, "at": "q = (1/11, 0, 1/3)", "equivalent_wavevectors": 6, "frequency_cm-1": 42, "speed_km_per_s": 4.3, "lifetime_ps": 28, "percent_of_heat": 3.1}, {"branch": 1, "at": "q = (0, 1/11, 1/3)", "equivalent_wavevectors": 6, "frequency_cm-1": 46, "speed_km_per_s": 4.4, "lifetime_ps": 20, "percent_of_heat": 2.3}, {"branch": 1, "at": "q = (1/11, 0, 1/3)", "equivalent_wavevectors": 6, "frequency_cm-1": 41, "speed_km_per_s": 4.9, "lifetime_ps": 16, "percent_of_heat": 2.2}, {"branch": 3, "at": "q = (0, 1/11, 1/3)", "equivalent_wavevectors": 6, "frequency_cm-1": 76, "speed_km_per_s": 8.1, "lifetime_ps": 5.0, "percent_of_heat": 1.9}, {"branch": 2, "at": "q = (0, 1/11, 1/3)", "equivalent_wavevectors": 6, "frequency_cm-1": 55, "speed_km_per_s": 6.2, "lifetime_ps": 8.2, "percent_of_heat": 1.8}], "heat_capacity_weighted_anharmonic_linewidth_percent_of_frequency": 2.1, "cubic_forces_at_classical_thermal_displacements_percent_of_harmonic": 19, "four_phonon_percent_of_heat_carrying_phonons_scattering": 9, "tunnelling_percent_of_conductivity": 8}, "structure": {"cell": {"a": 4.718, "c": 15.636}, "sites": [["Ca", "3a", 0, 0, 0], ["Mn", "3b", 0, 0, 0.5], ["B", "6c", 0, 0, 0.2333], ["O", "18f", 0.0226, 0.4005, 0.9044]], "relaxed_in": "r²SCAN+U (U = 1.7 eV on Mn)", "starting_structure": "a calculated one from the Open Quantum Materials Database"}, "ground_state": {"method": "r²SCAN+U", "program": "dft", "energy_above_hull_meV_per_atom": 11, "magnetic_order": "antiferromagnetic"}, "notes_on_the_results": {"notes": ["The conductivity would be 11% higher without four-phonon scattering, and unchanged in the relaxation-time approximation.", "Our own correction for the longest sound waves, which phono3py's mesh samples poorly, gives 11% of the conductivity.", "The grains' walls are taken to scatter every phonon. The conductivity in grains includes 0.50 W/(m K) of tunnelling, which was calculated again with the walls' scattering added to the modes' widths. The values by axis within one grain include tunnelling.", "Tunnelling isn't calculated again for the mean values without four-phonon scattering and with one isotope of each element, but is held at 0.50 W/(m K).", "By the fitted force constants, the lowest optical mode at Γ is 183 cm⁻¹, moving the atoms mostly perpendicular to c, with 64% of its kinetic energy on Ca and 31% on O; and the lowest mode of the waves that double the cell, at q = (0, 0, 3/2), is 94 cm⁻¹, moving the atoms mostly perpendicular to c, with 55% of its kinetic energy on O, 33% on Mn and 12% on B. A mode can be low because its atoms are heavy, so these shares needn't show which atom is held most loosely.", "A separate calculation of its harmonic spectrum, by frozen waves, found no imaginary mode at its own wavevectors."]}, "run_times": {"this_property": ["Drawing of randomly displaced supercells: 2 s on 4 vCPUs (AMD EPYC).", "r²SCAN+U single point, 70 runs (spin-polarised): from 10 s (60 atoms, 6 k-points) to 38 s (100 atoms, 6 k-points) on 16 vCPUs, summing to 22 min.", "r²SCAN+U single point, 4 runs (60 atoms, 3 k-points, spin-polarised): 18 to 20 s each on 4 vCPUs (AMD EPYC), summing to 78 s.", "PBEsol+U single point (20 atoms, 50 k-points, spin-polarised): 8 s on 4 vCPUs (AMD EPYC).", "PBEsol+U single point (20 atoms, 242 k-points, spin-polarised): 7 s on 16 vCPUs (AMD EPYC).", "PBEsol+U relaxation (20 atoms, 50 k-points, spin-polarised, 5 steps): 8 s on 16 vCPUs (AMD EPYC).", "PBEsol+U single point with band energies, 3 runs (20 atoms, 242 k-points, spin-polarised): from 10 s (bands at 70 k-points) to 11 s (bands at 30 k-points) on 16 vCPUs (AMD EPYC), summing to 31 s.", "PBEsol+U DFPT permittivity and Born charges with their ground state (20 atoms, 98 k-points, further k-points of its own for the field's response, spin-polarised): 25 s on 16 vCPUs (AMD EPYC).", "phono3py and FourPhonon, phonon Boltzmann transport with three-phonon scattering and randomly sampled four-phonon processes, after a fit of force constants to given forces (10 atoms, 1,089 three-phonon q-points): 4.0 min on 16 vCPUs (Intel Xeon).", "Together these used 7.3 vCPU-hours."]}}